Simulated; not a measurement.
{"material": "amorphous SiO₂/largely crystalline HfO₂ with an oxide layer of 50% Ge and 50% La", "family": "dipole layers between amorphous silica and largely crystalline hafnia", "design": {"dopant": "Ge", "codopant": "La", "share": 50}, "added_cations_1e14_per_cm2": {"Ge": 3.63, "La": 3.63}, "method": "Learned potentials made this structure. NEP89 quenched the two films, and PET-MAD relaxed them, and then, with every mass set to 25 u, melted the middle of the stack at 5000 K, held it at 3200 K for 4.5 ps, cooled it to 1400 K in 9 ps and then to 100 K, and relaxed it. r²SCAN at 500 eV (PAW, Γ point, dipole correction) then relaxed it for up to 12 steps, towards 0.12 eV/Å. Atoms tagged 0 stayed where the potentials put them, and those tagged 2 moved as one body. The undoped stacks' and crystalline oxides' values were calculated beforehand in the DFT code, with the same PAW files. A threshold shift is the vacuum step of a blank, which is the same stack with a layer of HfO₂, less this stack's.", "check_against_measurements": "This method missed its check: for six elements, differences between mean shifts were 0.32 V off, where 0.25 was allowed and predicting no change gives 0.44. That supports a large change's direction, and not its size. The other quantities are unchecked. No measured shift was compared for Ge.", "limits": "There is no silicon channel, gate metal or fixed charge, and the layer was put at the interface by hand. The potentials have no explicit long-range electrostatics. PET-MAD's energies favour large dipoles more than r²SCAN's do, so it probably exaggerates differences between layers. The slab's free faces can set its gap. The melt's height is fixed by an assumed volume for each oxide, which the added thickness mostly repeats.", "note": "This is one small glass. Its step scatters from glass to glass by 0.6 to 1.2 V, depending on the layer, so only the mean of many is a prediction. A state's shares are as the DFT code divides it among the atoms, and another division would give other shares.", "zero_of_the_shifts": "The blank only adds HfO₂ to HfO₂, which should shift nothing, yet its vacuum step lies 0.26 ± 0.05 V from that of the stack with no layer, for an unknown cause. So the zero of these shifts is unsure by about that much, and those from the blank were mostly more negative than the measured ones.", "threshold_shift_of_all_cells_V": {"mean": -0.325, "standard_error": 0.071, "cells": 128, "mean_from_the_stack_with_no_layer": -0.06}, "r2SCAN": {"vacuum_step_hafnia_less_silica_eV": -1.496, "slab_gap_eV": 3.888, "highest_filled_state_shares": {"O": 0.95, "Si": 0.03, "Hf": 0.0, "La": 0.02, "Ge": 0.01}, "lowest_empty_state_shares": {"O": 0.08, "Si": 0.0, "Hf": 0.01, "La": 0.9, "Ge": 0.01}, "threshold_shift_V": 0.469, "largest_force_left_eV_per_angstrom": 0.087, "dopants": {"Ge": {"effective_coordination_number": 3.94, "oxygen_bond_angstrom": 1.753, "share_of_its_oxygens_on_Si": 0.4, "share_of_its_oxygens_on_Hf": 0.27}, "La": {"effective_coordination_number": 5.35, "oxygen_bond_angstrom": 2.452, "share_of_its_oxygens_on_Si": 0.35, "share_of_its_oxygens_on_Hf": 0.4}}, "Si_O_Si_bridges": 42, "oxygens_on_one_Si": 12, "O_O_bonds": 0}, "structure_from_the_learned_potentials": {"cell_angstrom": [10.5, 10.5, 29.0], "elements": "O Si O Si O O O O O O Si O Si O O O O Si O Si O O O Si O O Si O O O O Si Si Si O O Si O Si O O O O O O O Si Si Si O Si O Si Si O Si O O O O Si O Si Si O O O O O O Si O O Hf O O O O O O O Hf O O Hf O O Hf Hf Hf Hf O O O O O Hf O O O O O Hf O Hf Hf Hf O Hf O Hf Hf O O O Hf O Hf Hf O O O O Hf O O O O O O Hf O O Hf O O Hf O O Hf Hf O O O O O La La O O O La O O O O O Ge Ge O La Ge O O Ge O", "tags": "1000110001011011010110111001100111110001110011100010011110000100000001001121121222111222111222112121122121211221121121122122122221122211211222111111111111111111111111", "positions_angstrom": [[9.56, 5.371, 10.312], [8.499, 0.38, 6.283], [6.005, 5.307, 7.875], [9.253, 5.872, 6.818], [7.187, 1.681, 11.96], [6.891, 3.552, 9.828], [2.183, 1.842, 8.064], [8.112, 10.235, 7.726], [0.698, 2.908, 6.144], [6.283, 8.893, 8.998], [9.8, 2.844, 6.991], [10.264, 5.048, 12.925], [1.07, 2.298, 9.098], [5.594, 0.103, 7.257], [2.595, 3.717, 11.873], [8.639, 10.103, 11.286], [1.512, 9.627, 7.732], [6.292, 8.14, 10.406], [10.091, 1.973, 8.327], [9.088, 6.85, 9.768], [4.286, 4.042, 9.566], [7.318, 10.379, 5.271], [6.708, 0.804, 9.737], [2.854, 4.32, 10.397], [8.492, 8.602, 15.603], [7.854, 5.862, 5.986], [1.434, 7.113, 5.969], [3.19, 7.885, 12.356], [2.843, 8.383, 9.694], [1.994, 0.681, 5.703], [9.397, 4.352, 7.357], [9.802, 9.052, 11.773], [9.924, 8.745, 14.849], [5.125, 3.208, 13.561], [0.482, 10.117, 12.053], [5.03, 7.209, 10.668], [5.011, 2.874, 6.068], [5.503, 6.865, 5.768], [4.252, 7.87, 5.776], [7.613, 7.189, 10.414], [2.73, 5.939, 10.507], [1.358, 1.247, 10.286], [9.069, 6.907, 8.082], [4.816, 9.271, 5.06], [10.016, 7.976, 10.559], [5.465, 3.582, 12.028], [6.896, 3.221, 11.414], [2.5, 8.381, 8.124], [2.096, 2.129, 6.459], [8.59, 2.023, 6.261], [3.392, 7.364, 10.858], [5.71, 4.23, 5.487], [5.738, 3.947, 8.752], [9.594, 4.379, 11.617], [7.992, 4.25, 12.079], [7.17, 0.246, 11.198], [9.58, 8.343, 13.244], [1.685, 7.072, 7.588], [0.053, 6.23, 5.85], [9.991, 10.393, 5.977], [1.025, 9.971, 6.202], [1.531, 3.809, 9.506], [6.66, 10.376, 8.439], [6.28, 5.552, 6.274], [3.852, 8.416, 7.243], [5.303, 1.534, 5.186], [3.381, 3.003, 6.034], [5.571, 2.79, 7.613], [1.128, 8.597, 5.374], [4.515, 1.801, 13.912], [5.718, 0.02, 5.634], [2.946, 6.941, 5.283], [9.207, 3.111, 14.56], [1.791, 6.88, 16.834], [6.366, 9.215, 22.12], [0.898, 7.206, 18.711], [4.7, 7.958, 19.97], [6.363, 3.968, 22.122], [1.191, 4.948, 16.555], [8.116, 3.642, 23.932], [8.115, 8.894, 23.933], [4.613, 5.083, 22.415], [2.829, 10.105, 14.808], [1.09, 10.453, 20.242], [9.782, 0.771, 19.528], [9.864, 9.216, 22.117], [1.122, 1.2, 23.88], [8.114, 10.331, 22.407], [2.971, 6.839, 19.782], [2.634, 1.177, 19.671], [7.88, 4.06, 18.649], [9.867, 1.242, 21.926], [4.616, 1.2, 23.879], [2.862, 3.97, 22.122], [6.535, 8.431, 18.215], [9.086, 10.452, 17.877], [4.616, 10.33, 22.408], [4.6, 0.245, 20.202], [1.113, 3.64, 23.94], [6.097, 0.509, 18.065], [8.058, 5.291, 20.323], [6.365, 6.493, 21.93], [2.864, 7.746, 23.512], [0.751, 2.204, 18.99], [2.864, 2.493, 23.507], [4.657, 4.366, 18.609], [9.865, 2.496, 23.508], [4.131, 4.438, 14.055], [4.658, 9.324, 18.367], [1.11, 8.893, 23.934], [1.114, 5.081, 22.414], [9.888, 6.41, 19.819], [9.792, 4.813, 18.501], [2.867, 1.246, 21.92], [7.196, 0.927, 15.646], [6.629, 7.028, 19.77], [4.61, 3.64, 23.936], [7.473, 9.764, 16.938], [1.274, 4.11, 18.463], [9.868, 3.965, 22.121], [8.108, 1.203, 23.877], [1.242, 5.213, 20.272], [1.121, 6.453, 23.884], [1.113, 10.332, 22.407], [8.049, 10.473, 20.351], [2.869, 6.496, 21.928], [2.863, 9.221, 22.125], [9.864, 6.492, 21.93], [8.116, 6.452, 23.885], [3.154, 8.022, 17.969], [6.544, 1.23, 19.841], [6.363, 1.243, 21.921], [4.616, 8.89, 23.933], [6.366, 7.744, 23.512], [8.402, 2.303, 19.43], [6.393, 5.579, 18.372], [9.865, 7.748, 23.509], [3.141, 3.024, 18.949], [6.034, 3.086, 19.24], [6.363, 2.495, 23.505], [8.116, 5.082, 22.412], [4.615, 6.45, 23.889], [3.207, 0.297, 18.014], [4.468, 5.429, 20.302], [8.486, 7.734, 19.711], [1.207, 1.732, 13.322], [4.367, 1.278, 16.152], [1.698, 3.974, 14.007], [7.79, 3.718, 16.67], [5.202, 9.503, 16.234], [6.139, 6.297, 14.853], [4.344, 8.517, 14.197], [3.427, 6.618, 15.512], [2.928, 5.52, 18.249], [4.715, 4.138, 16.594], [6.251, 9.404, 11.556], [6.554, 3.435, 14.391], [7.815, 2.492, 15.376], [1.466, 0.68, 14.788], [1.977, 2.069, 15.715], [8.319, 5.272, 14.491], [0.528, 1.362, 11.769], [10.012, 2.8, 11.37], [0.503, 7.704, 15.502], [4.75, 5.427, 15.416], [10.464, 10.289, 14.966]]}, "structure_after_r2SCAN": {"cell_angstrom": [10.5, 10.5, 29.0], "elements": "O Si O Si O O O O O O Si O Si O O O O Si O Si O O O Si O O Si O O O O Si Si Si O O Si O Si O O O O O O O Si Si Si O Si O Si Si O Si O O O O Si O Si Si O O O O O O Si O O Hf O O O O O O O Hf O O Hf O O Hf Hf Hf Hf O O O O O Hf O O O O O Hf O Hf Hf Hf O Hf O Hf Hf O O O Hf O Hf Hf O O O O Hf O O O O O O Hf O O Hf O O Hf O O Hf Hf O O O O O La La O O O La O O O O O Ge Ge O La Ge O O Ge O", "tags": "1000110001011011010110111001100111110001110011100010011110000100000001001121121222111222111222112121122121211221121121122122122221122211211222111111111111111111111111", "positions_angstrom": [[9.551, 5.389, 10.265], [8.499, 0.38, 6.283], [6.005, 5.307, 7.875], [9.253, 5.872, 6.818], [7.183, 1.709, 11.945], [6.918, 3.55, 9.787], [2.183, 1.842, 8.064], [8.112, 10.235, 7.726], [0.698, 2.908, 6.144], [6.299, 8.897, 9.015], [9.8, 2.844, 6.991], [10.24, 5.12, 12.852], [1.068, 2.323, 9.082], [5.594, 0.103, 7.257], [2.562, 3.733, 11.804], [8.626, 10.148, 11.138], [1.512, 9.627, 7.732], [6.296, 8.159, 10.43], [10.091, 1.973, 8.327], [9.08, 6.868, 9.753], [4.278, 4.053, 9.527], [7.318, 10.379, 5.271], [6.649, 0.827, 9.718], [2.845, 4.341, 10.34], [8.344, 8.719, 15.475], [7.854, 5.862, 5.986], [1.434, 7.113, 5.969], [3.1, 7.911, 12.321], [2.853, 8.411, 9.686], [1.994, 0.681, 5.703], [9.397, 4.352, 7.357], [9.77, 9.108, 11.68], [9.781, 8.856, 14.736], [5.012, 3.359, 13.433], [0.44, 10.163, 12.008], [5.024, 7.249, 10.718], [5.011, 2.874, 6.068], [5.503, 6.865, 5.768], [4.252, 7.87, 5.776], [7.614, 7.2, 10.44], [2.741, 5.959, 10.448], [1.374, 1.298, 10.282], [9.069, 6.907, 8.082], [4.816, 9.271, 5.06], [10.014, 8.008, 10.499], [5.43, 3.607, 11.901], [6.892, 3.242, 11.377], [2.5, 8.381, 8.124], [2.096, 2.129, 6.459], [8.59, 2.023, 6.261], [3.374, 7.379, 10.844], [5.71, 4.23, 5.487], [5.738, 3.947, 8.752], [9.567, 4.41, 11.571], [7.966, 4.297, 12.026], [7.155, 0.285, 11.163], [9.454, 8.424, 13.143], [1.685, 7.072, 7.588], [0.053, 6.23, 5.85], [9.991, 10.393, 5.977], [1.025, 9.971, 6.202], [1.521, 3.848, 9.439], [6.66, 10.376, 8.439], [6.28, 5.552, 6.274], [3.852, 8.416, 7.243], [5.303, 1.534, 5.186], [3.381, 3.003, 6.034], [5.571, 2.79, 7.613], [1.128, 8.597, 5.374], [4.316, 2.0, 13.832], [5.718, 0.02, 5.634], [2.946, 6.941, 5.283], [9.115, 3.269, 14.474], [1.69, 7.031, 16.666], [6.21, 9.412, 21.94], [0.762, 7.359, 18.522], [4.554, 8.129, 19.823], [6.207, 4.165, 21.942], [1.078, 5.096, 16.366], [7.96, 3.839, 23.752], [7.96, 9.09, 23.753], [4.458, 5.279, 22.235], [2.712, 10.212, 14.753], [0.931, 10.635, 20.073], [9.629, 0.955, 19.349], [9.708, 9.413, 21.937], [0.966, 1.396, 23.7], [7.958, 10.528, 22.227], [2.824, 7.003, 19.613], [2.476, 1.352, 19.496], [7.73, 4.232, 18.492], [9.712, 1.438, 21.746], [4.46, 1.396, 23.699], [2.706, 4.166, 21.942], [6.388, 8.598, 18.061], [8.934, 10.651, 17.696], [4.46, 10.526, 22.228], [4.453, 0.425, 20.041], [0.957, 3.836, 23.76], [5.95, 0.672, 17.909], [7.907, 5.479, 20.145], [6.209, 6.689, 21.75], [2.708, 7.942, 23.332], [0.609, 2.373, 18.819], [2.708, 2.69, 23.327], [4.507, 4.542, 18.428], [9.709, 2.692, 23.328], [4.074, 4.658, 13.848], [4.518, 9.479, 18.225], [0.954, 9.09, 23.754], [0.959, 5.277, 22.234], [9.749, 6.58, 19.628], [9.65, 4.977, 18.32], [2.711, 1.443, 21.74], [7.087, 1.075, 15.482], [6.484, 7.198, 19.596], [4.454, 3.837, 23.756], [7.33, 9.926, 16.774], [1.127, 4.267, 18.276], [9.712, 4.162, 21.941], [7.952, 1.4, 23.697], [1.096, 5.381, 20.092], [0.965, 6.649, 23.704], [0.958, 10.529, 22.227], [7.896, 10.655, 20.175], [2.713, 6.692, 21.748], [2.707, 9.417, 21.945], [9.708, 6.688, 21.75], [7.961, 6.648, 23.705], [3.023, 8.181, 17.815], [6.396, 1.418, 19.67], [6.207, 1.439, 21.741], [4.46, 9.086, 23.753], [6.21, 7.94, 23.332], [8.252, 2.487, 19.279], [6.236, 5.756, 18.196], [9.709, 7.945, 23.329], [3.003, 3.181, 18.756], [5.88, 3.261, 19.062], [6.207, 2.691, 23.325], [7.961, 5.278, 22.232], [4.459, 6.646, 23.709], [3.053, 0.44, 17.872], [4.315, 5.597, 20.125], [8.348, 7.899, 19.516], [1.127, 1.8, 13.286], [4.236, 1.467, 16.063], [1.642, 4.046, 13.944], [7.647, 3.863, 16.534], [5.103, 9.676, 16.081], [6.082, 6.455, 14.735], [4.301, 8.708, 14.056], [3.354, 6.793, 15.378], [2.781, 5.684, 18.071], [4.566, 4.296, 16.41], [6.264, 9.435, 11.577], [6.433, 3.565, 14.271], [7.698, 2.65, 15.234], [1.344, 0.768, 14.755], [1.815, 2.171, 15.687], [8.259, 5.456, 14.384], [0.497, 1.407, 11.73], [9.972, 2.835, 11.315], [0.342, 7.798, 15.366], [4.665, 5.599, 15.241], [10.326, 10.392, 14.87]]}, "run_times": ["melt and quench of 2 cells with the learned potential PET-MAD, 64 runs (166 atoms): 2,904 to 7,029 s each on 4 vCPUs (AMD EPYC, Intel Xeon).", "r²SCAN relaxation, 128 runs (166 atoms): 100 to 1,535 s each on 16 vCPUs (AMD EPYC, Intel Xeon).", "HSE06 single point, 4 runs (166 atoms): 404 to 807 s each on 16 vCPUs (AMD EPYC, Intel Xeon)."]}